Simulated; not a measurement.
{"formula": "Mn4Al11", "space_group": "P-1", "property": "dilute substitutional solute", "of": {"solute": "Sc"}, "method": {"name": "r²SCAN supercell, relaxed in a fixed cell and corrected for its strain", "program": "dft", "known_error": "In pure non-magnetic metals, plain r²SCAN missed 22 measured heats of solution by 0.13 eV on average and up to 0.5, 32 changes of volume by 0.6 Å³ and up to 3.8, with transition metals' the worst, and 18 bindings with a vacancy by 0.07 eV and up to 0.2, and all three heats at saturation were 0.3 to 0.7 eV too high; no compound was checked; no magnet was checked in this functional."}, "notes": ["An element's sites are numbered in the order in which the structure lists them.", "The remaining notes are on the crystal's structure and ground state.", "r²SCAN can give a metal moments that are too large, or that the real one lacks, and can choose the wrong order."], "values": {"heat_of_solution_from_its_element_eV": null, "heat_of_solution_at_saturation_eV": null, "change_of_volume_Å3_per_solute_atom": null}, "structure": {"cell": {"a": 5.006, "b": 5.099, "c": 8.804, "alpha": 74.72, "beta": 87.98, "gamma": 79.9}, "sites": [["Mn", "2i", 0.3235, 0.8635, 0.5969], ["Mn", "2i", 0.3373, 0.6107, 0.1287], ["Al", "1a", 0, 0, 0], ["Al", "2i", 0.0659, 0.8441, 0.318], ["Al", "2i", 0.154, 0.5411, 0.8735], ["Al", "2i", 0.1602, 0.3003, 0.3778], ["Al", "2i", 0.4142, 0.3419, 0.6313], ["Al", "2i", 0.4763, 0.1054, 0.1274]], "relaxed_in": "r²SCAN", "starting_structure": "a measured one from the Crystallography Open Database"}, "ground_state": {"method": "r²SCAN", "program": "dft", "energy_above_hull_meV_per_atom": 9, "magnetic_order": "ferrimagnetic"}, "notes_on_the_results": {"notes": ["One atom of Sc took the place of one of Al or Mn in a ferrimagnetic supercell of 60 atoms that repeats every 10.2 Å, and the atoms were relaxed in the fixed cell. Each of eight unlike sites was calculated.", "With the Sc on Mn2, a check fails. It changes the moments of atoms over 5.0 Å away by up to 0.7 μB, so the supercell has left the crystal's magnetic state. So the numbers below are only as calculated, and none counts as a value.", "Its heat of solution on Al6 is −0.07 eV, counted from hcp Sc (space group P6_3/mmc, ferromagnetic in r²SCAN, unlike the real metal; the moments lower that metal by about 40 meV per Sc atom), so dissolving it gives off heat. That is for the growth of the host that favours the solute most, with a chemical potential, counted from the element at 0 K, of −0.10 eV for Al, in equilibrium with solid Mn₃Al₅ from Alexandria and solid Mn₃Al₁₀ from the Materials Project. The heat would be −0.06 eV on Al3, 0.17 eV on Al4, 0.27 eV on Al1, 0.34 eV on Mn1, 0.36 eV on Al2, 0.39 eV on Al5 and 0.82 eV on Mn2, in the growth that favours each. At saturation the heat on Al6 is 1.55 eV, with chemical potentials, counted from the elements at 0 K, of −1.62 eV for Sc and −0.10 eV for Al, in equilibrium with solid Mn₃Al₅ from Alexandria, solid Mn₃Al₁₀ from the Materials Project and solid ScAl₃ from the Materials Project. That heat depends on how stable solid Mn₃Al₅ really is, for which only a predicted structure was used. The higher the heat at saturation, the less dissolves.", "With the Sc on Al6, relaxing moves the nearest atoms: 4 Mn by 0.08 Å outwards on average; 8 Al by 0.04 Å outwards on average. The Sc ends 0.06 Å off the site, and as nearest neighbours has 4 Mn at 2.61 to 2.80 Å and 8 Al at 2.75 to 2.99 Å. By the cell's stress and the host's bulk modulus, each atom of Sc would swell the crystal by 10.2 Å³, or 71% of a mean atom's volume. For the fixed cell's strain, 0.02 eV has been taken off its energy there. For a large misfit, larger cells changed the heats by up to 0.2 eV in our three tests, and may change them by more. The Sc has next to no moment. It changes the crystal's net moment by +0.31 μB.", "On Al3 the Sc would change the volume by +11.2 Å³, has next to no moment, and has 4 Mn at 2.59 to 2.83 Å and 7 Al at 2.70 to 2.95 Å. On Al4 it would change the volume by +11.6 Å³, has next to no moment, and has 4 Mn at 2.66 to 2.79 Å and 8 Al at 2.67 to 3.10 Å. On Al1 it would change the volume by +12.2 Å³, has a moment of 0.14 μB along the host's, and has 2 Mn at 2.54 to 2.61 Å and 9 Al at 2.75 to 3.13 Å. On Mn1 it would change the volume by +17.3 Å³, has a moment of 0.16 μB against the host's, and has 10 Al at 2.62 to 3.00 Å and 2 Mn at 2.74 to 3.14 Å.", "No site between the atoms was calculated. Each cell was relaxed again after the Sc had been pushed 0.3 Å off its place, so that no symmetry could hold it. That lowered the cell's energy by 0.06 eV for the lone Sc on Al1, and the results above are for that form. A lower form may still have been missed. Zero-point motion and the entropy of vibrations are left out."]}, "run_times": {"this_property": ["Choice of a supercell: 2 s on 16 vCPUs (AMD EPYC).", "r²SCAN single point (15 atoms, 720 k-points, spin-polarised): 2.0 min on 16 vCPUs (Intel Xeon Platinum 8488C).", "r²SCAN single point, 29 runs (spin-polarised): from 40 s (60 atoms, 3×3×3 k-mesh) to 6.6 min (60 atoms, 180 k-points) on 16 vCPUs (AMD EPYC), summing to 73 min.", "r²SCAN relaxation in a fixed cell, 25 runs (60 atoms, 3×3×3 k-mesh, spin-polarised): from 62 s (5 steps) to 2.2 min (7 steps) on 16 vCPUs (AMD EPYC), summing to 42 min.", "Together these used 31 vCPU-hours.", "Its runs, timed or not, include those on the perfect crystal, but not any shared ones behind its elements' energies and its competing phases."]}}